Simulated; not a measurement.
{"series": "Core levels of the products of the adsorption of SiMe2Cl2 on bare oxides", "what_changes": "the oxide", "about": "These values are gathered from the members' own records, and the series may have further members that aren't given here. A pair of members is compared in the methods that have both. The methods disagree on it if two put it in opposite orders, each by more than any stated margin, and it's otherwise too close to tell if one is within that margin. Signs are counted likewise. A percentage is null where the mean size is within the margin. Agreement between methods doesn't show that they're right.", "quantities": [{"quantity": "Si 2p3/2 binding energy from the clean face's vacuum level, in eV", "methods_and_checks": ["Plane-wave PAW DFT in VASP 6.6.1, as the difference of total energies with and without a core hole, corrected on a surface for the hole's periodic images. Each functional takes the same structure, which r²SCAN+rVV10 in our DFT code relaxed, mostly from a learned potential's proposal. Each element's binding energies are tied to one measured line, so the functionals' agreement on their size shows little, and it's their changes between members that test them. The runs have a frozen core, and on our test molecules r²SCAN's 2p shifts of Al, Si, P and S were on average 6 to 7% larger than all-electron PySCF's, by up to 0.6 eV, and some metals' were off by as large a share or more. A small shift whose initial- and final-state parts nearly cancel can be off by a larger one. A member with unlike atoms of an element gives the sort that its note names. Unless the quantity names an element, that atom can be of another element from one member to the next, as the one that binds comes first. Outside metals each face has its own zero, its vacuum level, so a change of binding energy between faces includes that of their potentials, and spectra wouldn't show it as it stands. Members can differ in their site and coverage, and their own records have the known errors."], "members": [{"member": "bare α-Al₂O₃(0001)", "note": "2p3/2 of Si in C2H6ClSi, bonded to 2 C and Cl, and to O of the surface; its sort is unchecked against measurements", "r²SCAN": 106.85, "HSE06": 106.86, "PBEsol": 106.77}, {"member": "bare monoclinic ZrO₂(-111)", "note": "2p3/2 of Si in C2H6ClSi, bonded to 2 C and Cl, and to O of the surface; its sort is unchecked against measurements", "r²SCAN": 106.99, "HSE06": 107.08, "PBEsol": 106.89}, {"member": "bare monoclinic HfO₂(-111)", "note": "2p3/2 of Si in C2H6ClSi, bonded to 2 C and Cl, and to O of the surface; its sort is unchecked against measurements", "r²SCAN": 107.22, "HSE06": 107.29, "PBEsol": 107.12}], "agreement": {"margin": 0.1, "all methods": {"on_each_member's_sign": {"agree": 3, "disagree": 0}, "on_each_pair's_order": {"agree": 3, "disagree": 0}}, "HSE06 against r²SCAN": {"on_each_member's_sign": {"agree": 3, "disagree": 0}, "on_each_pair's_order": {"agree": 3, "disagree": 0}, "mean_difference": 0.0567, "mean_absolute_difference_as_percent_of_the_mean_size": 0.1, "mean_absolute_difference_in_changes_between_members_as_percent_of_their_mean_size": 21.6}, "PBEsol against r²SCAN": {"on_each_member's_sign": {"agree": 3, "disagree": 0}, "on_each_pair's_order": {"agree": 3, "disagree": 0}, "mean_difference": -0.0933, "mean_absolute_difference_as_percent_of_the_mean_size": 0.1, "mean_absolute_difference_in_changes_between_members_as_percent_of_their_mean_size": 5.4}}}, {"quantity": "shift from free SiMe2Cl2's Si bonded to 2 C and 2 Cl, in eV", "methods_and_checks": ["Plane-wave PAW DFT in VASP 6.6.1, as the difference of total energies with and without a core hole, corrected on a surface for the hole's periodic images. Each functional takes the same structure, which r²SCAN+rVV10 in our DFT code relaxed, mostly from a learned potential's proposal. Each element's binding energies are tied to one measured line, so the functionals' agreement on their size shows little, and it's their changes between members that test them. The runs have a frozen core, and on our test molecules r²SCAN's 2p shifts of Al, Si, P and S were on average 6 to 7% larger than all-electron PySCF's, by up to 0.6 eV, and some metals' were off by as large a share or more. A small shift whose initial- and final-state parts nearly cancel can be off by a larger one. A member with unlike atoms of an element gives the sort that its note names. Unless the quantity names an element, that atom can be of another element from one member to the next, as the one that binds comes first. Outside metals each face has its own zero, its vacuum level, so a change of binding energy between faces includes that of their potentials, and spectra wouldn't show it as it stands. Members can differ in their site and coverage, and their own records have the known errors."], "members": [{"member": "bare α-Al₂O₃(0001)", "note": "2p3/2 of Si in C2H6ClSi, bonded to 2 C and Cl, and to O of the surface; counted from free SiMe2Cl2's Si bonded to 2 C and 2 Cl; its sort is unchecked against measurements", "r²SCAN": -1.21, "HSE06": -1.25, "PBEsol": -1.21}, {"member": "bare monoclinic ZrO₂(-111)", "note": "2p3/2 of Si in C2H6ClSi, bonded to 2 C and Cl, and to O of the surface; counted from free SiMe2Cl2's Si bonded to 2 C and 2 Cl; its sort is unchecked against measurements", "r²SCAN": -1.07, "HSE06": -1.04, "PBEsol": -1.09}, {"member": "bare monoclinic HfO₂(-111)", "note": "2p3/2 of Si in C2H6ClSi, bonded to 2 C and Cl, and to O of the surface; counted from free SiMe2Cl2's Si bonded to 2 C and 2 Cl; its sort is unchecked against measurements", "r²SCAN": -0.84, "HSE06": -0.82, "PBEsol": -0.87}], "agreement": {"margin": 0.1, "all methods": {"on_each_member's_sign": {"agree": 3, "disagree": 0}, "on_each_pair's_order": {"agree": 3, "disagree": 0}}, "HSE06 against r²SCAN": {"on_each_member's_sign": {"agree": 3, "disagree": 0}, "on_each_pair's_order": {"agree": 3, "disagree": 0}, "mean_difference": 0.00333, "mean_absolute_difference_as_percent_of_the_mean_size": 2.9, "mean_absolute_difference_in_changes_between_members_as_percent_of_their_mean_size": 18.9}, "PBEsol against r²SCAN": {"on_each_member's_sign": {"agree": 3, "disagree": 0}, "on_each_pair's_order": {"agree": 3, "disagree": 0}, "mean_difference": -0.0167, "mean_absolute_difference_as_percent_of_the_mean_size": 1.6, "mean_absolute_difference_in_changes_between_members_as_percent_of_their_mean_size": 8.1}}}, {"quantity": "Cl 2p3/2 binding energy from the clean face's vacuum level, in eV", "methods_and_checks": ["Plane-wave PAW DFT in VASP 6.6.1, as the difference of total energies with and without a core hole, corrected on a surface for the hole's periodic images. Each functional takes the same structure, which r²SCAN+rVV10 in our DFT code relaxed, mostly from a learned potential's proposal. Each element's binding energies are tied to one measured line, so the functionals' agreement on their size shows little, and it's their changes between members that test them. The runs have a frozen core, and on our test molecules r²SCAN's 2p shifts of Al, Si, P and S were on average 6 to 7% larger than all-electron PySCF's, by up to 0.6 eV, and some metals' were off by as large a share or more. A small shift whose initial- and final-state parts nearly cancel can be off by a larger one. A member with unlike atoms of an element gives the sort that its note names. Unless the quantity names an element, that atom can be of another element from one member to the next, as the one that binds comes first. Outside metals each face has its own zero, its vacuum level, so a change of binding energy between faces includes that of their potentials, and spectra wouldn't show it as it stands. Members can differ in their site and coverage, and their own records have the known errors."], "members": [{"member": "bare α-Al₂O₃(0001)", "note": "2p3/2 of Cl, bonded to Al of the surface; its sort is unchecked against measurements", "r²SCAN": 203.04, "HSE06": 203.0, "PBEsol": 203.12}, {"member": "bare monoclinic ZrO₂(-111)", "note": "2p3/2 of Cl, bonded to 2 Zr of the surface; its sort is unchecked against measurements", "r²SCAN": 203.35, "HSE06": 203.37, "PBEsol": 203.42}, {"member": "bare monoclinic HfO₂(-111)", "note": "2p3/2 of Cl, bonded to 2 Hf of the surface; its sort is unchecked against measurements", "r²SCAN": 203.57, "HSE06": 203.56, "PBEsol": 203.63}], "agreement": {"margin": 0.1, "all methods": {"on_each_member's_sign": {"agree": 3, "disagree": 0}, "on_each_pair's_order": {"agree": 3, "disagree": 0}}, "HSE06 against r²SCAN": {"on_each_member's_sign": {"agree": 3, "disagree": 0}, "on_each_pair's_order": {"agree": 3, "disagree": 0}, "mean_difference": -0.01, "mean_absolute_difference_as_percent_of_the_mean_size": 0.0, "mean_absolute_difference_in_changes_between_members_as_percent_of_their_mean_size": 11.3}, "PBEsol against r²SCAN": {"on_each_member's_sign": {"agree": 3, "disagree": 0}, "on_each_pair's_order": {"agree": 3, "disagree": 0}, "mean_difference": 0.07, "mean_absolute_difference_as_percent_of_the_mean_size": 0.0, "mean_absolute_difference_in_changes_between_members_as_percent_of_their_mean_size": 3.8}}}, {"quantity": "shift from free SiMe2Cl2's Cl bonded to Si, in eV", "methods_and_checks": ["Plane-wave PAW DFT in VASP 6.6.1, as the difference of total energies with and without a core hole, corrected on a surface for the hole's periodic images. Each functional takes the same structure, which r²SCAN+rVV10 in our DFT code relaxed, mostly from a learned potential's proposal. Each element's binding energies are tied to one measured line, so the functionals' agreement on their size shows little, and it's their changes between members that test them. The runs have a frozen core, and on our test molecules r²SCAN's 2p shifts of Al, Si, P and S were on average 6 to 7% larger than all-electron PySCF's, by up to 0.6 eV, and some metals' were off by as large a share or more. A small shift whose initial- and final-state parts nearly cancel can be off by a larger one. A member with unlike atoms of an element gives the sort that its note names. Unless the quantity names an element, that atom can be of another element from one member to the next, as the one that binds comes first. Outside metals each face has its own zero, its vacuum level, so a change of binding energy between faces includes that of their potentials, and spectra wouldn't show it as it stands. Members can differ in their site and coverage, and their own records have the known errors."], "members": [{"member": "bare α-Al₂O₃(0001)", "note": "2p3/2 of Cl, bonded to Al of the surface; counted from free SiMe2Cl2's Cl bonded to Si; its sort is unchecked against measurements", "r²SCAN": -2.78, "HSE06": -2.81, "PBEsol": -2.69}, {"member": "bare monoclinic ZrO₂(-111)", "note": "2p3/2 of Cl, bonded to 2 Zr of the surface; counted from free SiMe2Cl2's Cl bonded to Si; its sort is unchecked against measurements", "r²SCAN": -2.47, "HSE06": -2.44, "PBEsol": -2.39}, {"member": "bare monoclinic HfO₂(-111)", "note": "2p3/2 of Cl, bonded to 2 Hf of the surface; counted from free SiMe2Cl2's Cl bonded to Si; its sort is unchecked against measurements", "r²SCAN": -2.25, "HSE06": -2.24, "PBEsol": -2.18}], "agreement": {"margin": 0.1, "all methods": {"on_each_member's_sign": {"agree": 3, "disagree": 0}, "on_each_pair's_order": {"agree": 3, "disagree": 0}}, "HSE06 against r²SCAN": {"on_each_member's_sign": {"agree": 3, "disagree": 0}, "on_each_pair's_order": {"agree": 3, "disagree": 0}, "mean_difference": 0.00333, "mean_absolute_difference_as_percent_of_the_mean_size": 0.9, "mean_absolute_difference_in_changes_between_members_as_percent_of_their_mean_size": 11.3}, "PBEsol against r²SCAN": {"on_each_member's_sign": {"agree": 3, "disagree": 0}, "on_each_pair's_order": {"agree": 3, "disagree": 0}, "mean_difference": 0.08, "mean_absolute_difference_as_percent_of_the_mean_size": 3.2, "mean_absolute_difference_in_changes_between_members_as_percent_of_their_mean_size": 3.8}}}, {"quantity": "C 1s binding energy from the clean face's vacuum level, in eV", "methods_and_checks": ["Plane-wave PAW DFT in VASP 6.6.1, as the difference of total energies with and without a core hole, corrected on a surface for the hole's periodic images. Each functional takes the same structure, which r²SCAN+rVV10 in our DFT code relaxed, mostly from a learned potential's proposal. Each element's binding energies are tied to one measured line, so the functionals' agreement on their size shows little, and it's their changes between members that test them. The runs have a frozen core, and on our test molecules r²SCAN's 2p shifts of Al, Si, P and S were on average 6 to 7% larger than all-electron PySCF's, by up to 0.6 eV, and some metals' were off by as large a share or more. A small shift whose initial- and final-state parts nearly cancel can be off by a larger one. A member with unlike atoms of an element gives the sort that its note names. Unless the quantity names an element, that atom can be of another element from one member to the next, as the one that binds comes first. Outside metals each face has its own zero, its vacuum level, so a change of binding energy between faces includes that of their potentials, and spectra wouldn't show it as it stands. Members can differ in their site and coverage, and their own records have the known errors."], "members": [{"member": "bare α-Al₂O₃(0001)", "note": "1s of C in C2H6ClSi, bonded to 3 H and Si; the mean of 1 at 288.58 and 1 at 289.54 in r²SCAN; its sort is unchecked against measurements", "r²SCAN": 289.06, "HSE06": 289.07, "PBEsol": 289.11}, {"member": "bare monoclinic ZrO₂(-111)", "note": "1s of C in C2H6ClSi, bonded to 3 H and Si; its sort is unchecked against measurements", "r²SCAN": 289.59, "HSE06": 289.65, "PBEsol": 289.62}, {"member": "bare monoclinic HfO₂(-111)", "note": "1s of C in C2H6ClSi, bonded to 3 H and Si; its sort is unchecked against measurements", "r²SCAN": 289.77, "HSE06": 289.82, "PBEsol": 289.8}], "agreement": {"margin": 0.1, "all methods": {"on_each_member's_sign": {"agree": 3, "disagree": 0}, "on_each_pair's_order": {"agree": 3, "disagree": 0}}, "HSE06 against r²SCAN": {"on_each_member's_sign": {"agree": 3, "disagree": 0}, "on_each_pair's_order": {"agree": 3, "disagree": 0}, "mean_difference": 0.04, "mean_absolute_difference_as_percent_of_the_mean_size": 0.0, "mean_absolute_difference_in_changes_between_members_as_percent_of_their_mean_size": 7.0}, "PBEsol against r²SCAN": {"on_each_member's_sign": {"agree": 3, "disagree": 0}, "on_each_pair's_order": {"agree": 3, "disagree": 0}, "mean_difference": 0.0367, "mean_absolute_difference_as_percent_of_the_mean_size": 0.0, "mean_absolute_difference_in_changes_between_members_as_percent_of_their_mean_size": 2.8}}}, {"quantity": "shift from free SiMe2Cl2's C bonded to 3 H and Si, in eV", "methods_and_checks": ["Plane-wave PAW DFT in VASP 6.6.1, as the difference of total energies with and without a core hole, corrected on a surface for the hole's periodic images. Each functional takes the same structure, which r²SCAN+rVV10 in our DFT code relaxed, mostly from a learned potential's proposal. Each element's binding energies are tied to one measured line, so the functionals' agreement on their size shows little, and it's their changes between members that test them. The runs have a frozen core, and on our test molecules r²SCAN's 2p shifts of Al, Si, P and S were on average 6 to 7% larger than all-electron PySCF's, by up to 0.6 eV, and some metals' were off by as large a share or more. A small shift whose initial- and final-state parts nearly cancel can be off by a larger one. A member with unlike atoms of an element gives the sort that its note names. Unless the quantity names an element, that atom can be of another element from one member to the next, as the one that binds comes first. Outside metals each face has its own zero, its vacuum level, so a change of binding energy between faces includes that of their potentials, and spectra wouldn't show it as it stands. Members can differ in their site and coverage, and their own records have the known errors."], "members": [{"member": "bare α-Al₂O₃(0001)", "note": "1s of C in C2H6ClSi, bonded to 3 H and Si; the mean of 1 at -1.94 and 1 at -0.99 in r²SCAN; counted from free SiMe2Cl2's C bonded to 3 H and Si; its sort is unchecked against measurements", "r²SCAN": -1.46, "HSE06": -1.49, "PBEsol": -1.46}, {"member": "bare monoclinic ZrO₂(-111)", "note": "1s of C in C2H6ClSi, bonded to 3 H and Si; counted from free SiMe2Cl2's C bonded to 3 H and Si; its sort is unchecked against measurements", "r²SCAN": -0.93, "HSE06": -0.9, "PBEsol": -0.94}, {"member": "bare monoclinic HfO₂(-111)", "note": "1s of C in C2H6ClSi, bonded to 3 H and Si; counted from free SiMe2Cl2's C bonded to 3 H and Si; its sort is unchecked against measurements", "r²SCAN": -0.75, "HSE06": -0.74, "PBEsol": -0.77}], "agreement": {"margin": 0.1, "all methods": {"on_each_member's_sign": {"agree": 3, "disagree": 0}, "on_each_pair's_order": {"agree": 3, "disagree": 0}}, "HSE06 against r²SCAN": {"on_each_member's_sign": {"agree": 3, "disagree": 0}, "on_each_pair's_order": {"agree": 3, "disagree": 0}, "mean_difference": 0.00333, "mean_absolute_difference_as_percent_of_the_mean_size": 2.2, "mean_absolute_difference_in_changes_between_members_as_percent_of_their_mean_size": 8.5}, "PBEsol against r²SCAN": {"on_each_member's_sign": {"agree": 3, "disagree": 0}, "on_each_pair's_order": {"agree": 3, "disagree": 0}, "mean_difference": -0.01, "mean_absolute_difference_as_percent_of_the_mean_size": 1.0, "mean_absolute_difference_in_changes_between_members_as_percent_of_their_mean_size": 2.8}}}, {"quantity": "shift from the substrate's own line, of a surface atom that the species has changed, in eV", "methods_and_checks": ["Plane-wave PAW DFT in VASP 6.6.1, as the difference of total energies with and without a core hole, corrected on a surface for the hole's periodic images. Each functional takes the same structure, which r²SCAN+rVV10 in our DFT code relaxed, mostly from a learned potential's proposal. Each element's binding energies are tied to one measured line, so the functionals' agreement on their size shows little, and it's their changes between members that test them. The runs have a frozen core, and on our test molecules r²SCAN's 2p shifts of Al, Si, P and S were on average 6 to 7% larger than all-electron PySCF's, by up to 0.6 eV, and some metals' were off by as large a share or more. A small shift whose initial- and final-state parts nearly cancel can be off by a larger one. A member with unlike atoms of an element gives the sort that its note names. Unless the quantity names an element, that atom can be of another element from one member to the next, as the one that binds comes first. Outside metals each face has its own zero, its vacuum level, so a change of binding energy between faces includes that of their potentials, and spectra wouldn't show it as it stands. Members can differ in their site and coverage, and their own records have the known errors."], "members": [{"member": "bare α-Al₂O₃(0001)", "note": "1s of surface O bonded to 2 Al, and to Si of the species; its sort is unchecked against measurements", "r²SCAN": 1.65, "HSE06": 1.66, "PBEsol": 1.57}, {"member": "bare monoclinic ZrO₂(-111)", "note": "3d5/2 of surface Zr bonded to 6 O, and to Cl of the species; its sort is unchecked against measurements", "r²SCAN": 0.08, "HSE06": 0.08, "PBEsol": 0.07}, {"member": "bare monoclinic HfO₂(-111)", "note": "4f7/2 of surface Hf bonded to 6 O, and to Cl of the species; its sort is unchecked against measurements", "r²SCAN": 0.14, "HSE06": 0.15, "PBEsol": 0.13}], "agreement": {"margin": 0.1, "all methods": {"on_each_member's_sign": {"agree": 2, "disagree": 0, "too_close_to_tell": 1}, "on_each_pair's_order": {"agree": 2, "disagree": 0, "too_close_to_tell": 1}}, "HSE06 against r²SCAN": {"on_each_member's_sign": {"agree": 2, "disagree": 0, "too_close_to_tell": 1}, "on_each_pair's_order": {"agree": 2, "disagree": 0, "too_close_to_tell": 1}, "mean_difference": 0.00667, "mean_absolute_difference_as_percent_of_the_mean_size": 1.1, "mean_absolute_difference_in_changes_between_members_as_percent_of_their_mean_size": 0.6}, "PBEsol against r²SCAN": {"on_each_member's_sign": {"agree": 2, "disagree": 0, "too_close_to_tell": 1}, "on_each_pair's_order": {"agree": 2, "disagree": 0, "too_close_to_tell": 1}, "mean_difference": -0.0333, "mean_absolute_difference_as_percent_of_the_mean_size": 5.3, "mean_absolute_difference_in_changes_between_members_as_percent_of_their_mean_size": 4.5}}}]}